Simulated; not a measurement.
{"formula": "HfWSi", "space_group": "Pnma", "property": "electric field gradients and quadrupole couplings", "method": {"name": "r²SCAN", "program": "dft", "known_error": "In our tests on 74 crystals, 83 quadrupole couplings of various elements lay typically 10% from the measured ones, and within 25% four times in five, though small ones can be far off."}, "notes": ["The gradients are for atoms at rest. Vzz is the tensor's principal value of largest size. A coupling is the size of eQVzz/h, for the isotope's tabulated quadrupole moment Q (Stone, IAEA, INDC(NDS)-0833, 2021).", "Spin–orbit coupling is left out, which can move the gradients at and beside Hf and W. In our tests it moved some heavy elements' by next to nothing, and Bi's in Bi₂Se₃ by over half.", "We haven't compared a gradient at W with measurement, so the known error doesn't cover it."], "caution": "Some of these results are doubtful; see the notes after them.", "structure": {"cell": {"a": 6.905, "b": 3.502, "c": 8.158}, "sites": [["Hf", "4c", 0.0417, 0.25, 0.1668], ["W", "4c", 0.1332, 0.25, 0.5605], ["Si", "4c", 0.2564, 0.25, 0.86]], "relaxed_in": "r²SCAN", "starting_structure": "a calculated one from the Materials Project"}, "values": {"sites": {"Hf": {"Vzz_1e21_V_per_m2": 7.75, "asymmetry": 0.3, "Vzz_axis": "at 51° to its shortest bond (to Si)", "isotope": "177Hf", "quadrupole_coupling_size_MHz": 632, "highest_NQR_line_MHz": 134}, "W": {"Vzz_1e21_V_per_m2": -19.1, "asymmetry": 0.71}, "Si": {"Vzz_1e21_V_per_m2": -1.42, "asymmetry": 0.5}}}, "ground_state": {"method": "r²SCAN", "program": "dft", "energy_above_hull_meV_per_atom": 0, "magnetic_order": "none"}, "notes_on_the_results": {"notes": ["At W and Si, a coarser mesh of k-points may change the gradient by up to a quarter, or by 0.04 × 10²¹ V/m² where it is small."]}, "run_times": {"this_property": ["r²SCAN single point with electric field gradients (12 atoms, 900 k-points): 16 s on 16 vCPUs (AMD EPYC).", "r²SCAN single point with electric field gradients (12 atoms, 432 k-points): 31 s on 4 vCPUs (AMD EPYC).", "Together these used 6.3 vCPU-minutes."]}}